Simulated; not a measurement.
{"formula": "Pt3Al", "space_group": "I4/mcm", "property": "orbital make-up of the electronic states", "method": {"name": "r²SCAN, with Löwdin's projections of the states", "program": "our DFT code", "known_error": "In our tests on 61 crystals, our DFT code and VASP agreed within 0.05 eV on a centre and 1 point on a share nine times in ten, but another choice of orbitals often changes a share by 10 to 60% of itself, and typically moves a centre by 0.1 eV, or by 0.3 for an early metal's d and 0.7 for a metal's p."}, "notes": ["Our DFT code projects the states on free atoms' orbitals, made orthogonal by Löwdin's method, and our own script averages over energy, so counts and shares are approximate.", "A shell's centre is the mean energy of the middle 80% of its filled states, over all its element's atoms, and its marks are the means around their 10% and 90% points. Its count includes its share of the bonds, so a formally empty shell has one too.", "Energies are from the Fermi level, and states are counted down to −12 eV, or −17 for Al 3p. A shell may have gaps between its marks, so its centre is a mean and needn't be a level. Weight in a distant band can pull a mark far out, and the centre too.", "Densities of states are of both spins, and are converged to about 5%, except beside narrow peaks and in dips. Those at the Fermi level are averaged over about 0.1 eV, so beside a steep edge they take in its tail.", "The rest of the states lies in shells that aren't named, such as most elements' outer s, or in no orbital, as between the atoms. Most metals' empty p shells aren't projected on, so their neighbours' counts and shares take in part of that weight.", "These states are calculated without spin–orbit coupling, which would split Pt 5d."], "structure": {"cell": {"a": 5.469, "c": 7.894}, "sites": [["Pt", "4a", 0, 0, 0.25], ["Pt", "8h", 0.209, 0.709, 0], ["Al", "4b", 0, 0.5, 0.25]], "relaxed_in": "r²SCAN", "starting_structure": "a calculated one from the Materials Project"}, "values": {"filled_shells": {"Pt 5d": {"electrons_per_atom": 9.0, "centre_eV": -3.55, "lower_mark_eV": -6.1, "upper_mark_eV": -1.1}, "Al 3p": {"electrons_per_atom": 2.1, "centre_eV": -4.95, "lower_mark_eV": -7.9, "upper_mark_eV": -1.6}}, "states_at_the_fermi_level_per_eV_per_atom": 0.48, "mean_states_per_eV_per_atom_in_ranges_from_the_fermi_level": {"−1.5 to 0 eV": 0.84, "−0.3 to 0 eV": 0.46, "0 to 0.3 eV": 0.49, "0 to 1.5 eV": 0.25}, "shares_at_the_fermi_level_percent": {"Pt 5d": 87, "Al 3p": 4, "the rest": 9}, "states_at_the_fermi_level_per_eV_per_atom_of_its_element": {"Pt 5d": 0.56, "Al 3p": 0.072}}, "ground_state": {"method": "r²SCAN", "program": "our DFT code", "energy_above_hull_meV_per_atom": 0, "magnetic_order": "none"}, "notes_on_the_results": {"notes": ["Within 1.5 eV of the Fermi level the density of states, per eV and atom and averaged over about 0.1 eV, is highest (1.21) at −1.40 eV. Within 1.5 eV of the Fermi level it is lowest (0.11) at +0.95 eV."]}, "run_times": {"this_property": ["Our DFT code, r²SCAN single point with density of states (8 atoms, 9×9×9 k-mesh, 17×17×17 k-mesh for the density of states): 17 s on 16 vCPUs (Intel Xeon)."]}}